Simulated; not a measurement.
{"formula": "ScIBr2", "space_group": "C2/m", "property": "one free layer's structure and bands, and the energy to peel it off the crystal", "method": {"name": "r²SCAN+rVV10, with HSE06 for the gap that is marked so", "program": "dft", "known_error": "In our tests its exfoliation energies lay within the wide scatter of measurements for three crystals and 35% under the one measurement for a fourth, the gaps of 11 monolayers were on average a fifth narrower than tunnelling spectra give on a substrate (which itself narrows them), and the ionisation energies of three dichalcogenides were within 0.15 eV of the usual values on a substrate, so that with the narrow gaps their affinities came out 0.4 to 0.6 eV too large, while wide-gap BN's ionisation energy was 1.5 eV too small. Those tests were all without HSE06."}, "notes": ["Here k is in the reciprocal vectors of the layer's cell.", "The layer's other figures leave out spin–orbit coupling.", "The shortest contact between the crystal's layers is Br–Br.", "The layer was relaxed with about 14 Å of vacuum between its images, keeping its symmetry, and wasn't tested for distortions or unstable vibrations. Its cell is converged to about 0.3% by its stress, with any steps made between relaxations in fixed cells.", "The space group and the ground state are the bulk crystal's, as are the sizes of the errors in the later notes, though their warnings about the method hold for the layer too.", "The remaining notes are on the crystal's structure and ground state.", "The gap of a halide in r²SCAN+rVV10 is typically 25 to 35% too narrow, by our tests.", "With spin–orbit coupling a gap in r²SCAN+rVV10 is usually too narrow, so it needn't be nearer the real one than the gap without."], "caution": "Some of these results are doubtful; see the notes after them.", "values": {"exfoliation_energy_meV_per_Å2": 11.7, "exfoliation_energy_meV_per_atom": 60, "layer_band_gap_eV": 2.95, "layer_gap_is_direct": null, "layer_least_direct_gap_eV": 2.97, "layer_least_direct_gap_at": "k = (0.5, 0)", "layer_band_gap_hse06_eV": 3.79, "layer_band_gap_with_spin_orbit_eV": 2.76, "layer_ionisation_energy_eV": 7.06, "layer_electron_affinity_eV": 4.11, "layer_magnetic_order": "none", "layer_thickness_between_outermost_nuclei_Å": 3.4, "layer_strain_when_freed_percent": {"least": -0.3, "greatest": 0.3}, "layer_spacing_in_the_crystal_Å": 6.48, "shortest_contact_between_layers_Å": 3.93}, "structure": {"free_layer": {"layer_group_in_its_standard_setting": "c2/m11", "cell": {"a": 6.716, "b": 6.936, "gamma": 118.96}, "columns": ["element", "x", "y", "height_Å"], "atoms": [["Sc", 0.1703, 0.3407, 0.0], ["Sc", 0.8297, 0.6593, 0.0], ["I", 0.8422, 0.0, -1.699], ["I", 0.1578, 0.0, 1.699], ["Br", 0.1438, 0.641, -1.513], ["Br", 0.5028, 0.359, -1.513], ["Br", 0.4972, 0.641, 1.513], ["Br", 0.8562, 0.359, 1.513]], "relaxed_in": "r²SCAN+rVV10"}, "bulk_crystal": {"cell": {"a": 6.696, "b": 12.174, "c": 6.735, "beta": 105.77}, "sites": [["Sc", "4g", 0, 0.1702, 0], ["I", "4i", 0.2294, 0, 0.2605], ["Br", "8j", 0.2412, 0.3197, 0.2346]], "relaxed_in": "r²SCAN+rVV10", "starting_structure": "a calculated one, made by putting other elements into a structure from the Materials Project or the Crystallography Open Database and relaxing it with the learned potential PET-OMat"}}, "ground_state": {"method": "r²SCAN+rVV10", "program": "dft", "energy_above_hull_meV_per_atom": 5, "magnetic_order": "none"}, "notes_on_the_results": {"notes": ["The layer's gap comes out indirect, with its valence top at k = (0.5, 0) and its conduction bottom at k = (0, 0.5), but by under 0.1 eV, too little for the method to settle.", "In HSE06, by the DFT code, at the same positions and without spin–orbit coupling, the layer's gap is 3.79 eV, direct or nearly so. The crystal's gap in HSE06 is 3.50 eV.", "In the DFT code's r²SCAN+rVV10, the layer's gap is 2.76 eV with spin–orbit coupling and 2.95 eV without."]}, "run_times": {"this_property": ["r²SCAN+rVV10 single point, 10 runs (8 atoms): from 12 s to 18 s (both of those: 80 k-points) on 4 vCPUs (Intel Xeon), summing to 2.5 min.", "r²SCAN+rVV10 relaxation in a fixed cell, 4 runs (8 atoms, 16 k-points, cell with vacuum, 4 steps): 4 to 17 s each on 16 vCPUs, summing to 34 s.", "r²SCAN+rVV10 single point with band energies, 4 runs (8 atoms, 16 k-points, cell with vacuum): from 6 s (bands at 33 k-points) to 11 s (bands at 38 k-points) on 16 vCPUs (AMD EPYC), summing to 34 s.", "HSE06 single point with band energies (8 atoms, 20 k-points, bands at 3 k-points): 16 s on 32 vCPUs (AMD EPYC).", "HSE06 single point with band energies (8 atoms, 36 k-points, bands at 3 k-points): 11 s on 16 vCPUs (AMD EPYC).", "r²SCAN+rVV10+SOC single point with band energies, 2 runs (8 atoms, 12 k-points, cell with vacuum): 10 s (bands at 10 k-points) and 18 s (with a search for the band edges over many further k-points) on 16 vCPUs.", "Together these used 47 vCPU-minutes."]}}